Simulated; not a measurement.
{"formula": "Y3AlGe2", "space_group": "Pnma", "property": "relaxed structure and formation energy", "method": {"name": "r²SCAN", "program": "dft", "known_error": "On alloys and other crystals with few anions or none in our tests, it missed measured formation enthalpies by 0.05 eV per atom and volumes by 1.5% on average. Its competing phases and elements may have used any of our builds. Put on one zero, their energies agreed within 0.13 meV per atom in nine of ten, but about one magnetic run in fifty ended in another state."}, "notes": ["A learned potential took the relaxation's first steps, and DFT finished it. No distortion of lower symmetry was looked for, except any that an order of spins or orbitals brings, so the crystal may be unstable against one.", "The hull is built from a list of measured and predicted phases of these elements, in the same method. Most of those were relaxed by a learned potential and then loosely by DFT, which in a few left the potential's cell as it was.", "In our tests the cohesive energies of 22 transition metals missed by 0.4 eV per atom on average, and a compound carries its elements' errors in proportion.", "The states at the Fermi level are averaged over about 0.1 eV.", "A label such as Y1 counts that element's sites, in the structure's order.", "The formation energy is relative to hcp Y (ferromagnetic in r²SCAN, unlike the real metal; the moments lower that metal by about 40 meV per Y atom), fcc Al and diamond Ge.", "Our list of phases has no other structure of this formula, so none was compared."], "caution": "Some of these results are doubtful; see the notes after them.", "values": {"formation_energy_eV_per_atom": -0.813, "energy_above_hull_meV_per_atom": 86, "cohesive_energy_eV_per_atom": 4.76, "band_gap_eV": 0.0, "states_at_fermi_level_per_eV_per_atom": 0.45, "unenhanced_sommerfeld_coefficient_mJ_per_K2_per_mol_of_atoms": 1.06, "density_g_per_cm3": 5.16, "volume_Å3_per_atom": 23.55, "magnetic_order": "ferromagnetic", "kind_of_order_is_decided_in_this_method": false, "net_moment_μB_per_formula_unit": 0.5, "dimensions_of_bonding": 3, "is_polar": false, "nearest_neighbours_Å": {"Al–Ge": 2.53, "Y–Ge": 2.89}, "neighbours": {"Y1": "5 Ge (2 at 2.95, 2 at 3.13 and 1 at 3.14 Å), 1 Al at 3.05 Å and 5 Y (2 at 3.71, 1 at 3.75 and 2 at 3.76 Å)", "Y2": "4 Ge (1 at 2.89, 2 at 3.09 and 1 at 3.24 Å), 2 Al at 2.95 Å and 5 Y (2 at 3.59, 1 at 3.69 and 2 at 3.76 Å) [1 more Ge at 3.80 Å]", "Y3": "5 Ge (2 at 3.06, 1 at 3.11 and 2 at 3.12 Å), 3 Al (2 at 3.08 and 1 at 3.11 Å) and 6 Y at 3.59 to 3.81 Å", "Al": "3 Ge (2 at 2.53 and 1 at 2.54 Å) and 6 Y at 2.95 to 3.11 Å", "Ge1": "1 Al at 2.54 Å and 7 Y at 2.95 to 3.14 Å", "Ge2": "2 Al at 2.53 Å (111° apart) and 7 Y at 2.89 to 3.24 Å"}, "lowest_mixture_of_other_formulas": [{"formula": "Y4Ge3", "space_group": "I-43d", "share_of_atoms": 0.583, "formation_energy_eV_per_atom": -1.013, "structure_is_by_analogy": true}, {"formula": "YAl2", "space_group": "Fd-3m", "share_of_atoms": 0.25, "formation_energy_eV_per_atom": -0.581, "structure_is_from": "the Materials Project"}, {"formula": "YGe", "space_group": "Cmcm", "share_of_atoms": 0.167, "formation_energy_eV_per_atom": -0.977, "structure_is_from": "the Materials Project"}], "energy_above_that_mixture_meV_per_atom": 86}, "structure": {"cell": {"a": 11.591, "b": 4.17, "c": 11.695}, "sites": [["Y", "4c", 0.0583, 0.25, 0.118], ["Y", "4c", 0.1984, 0.25, 0.7997], ["Y", "4c", 0.3768, 0.25, 0.0608], ["Al", "4c", 0.1349, 0.25, 0.3672], ["Ge", "4c", 0.312, 0.25, 0.4947], ["Ge", "4c", 0.4771, 0.25, 0.8146]], "relaxed_in": "r²SCAN", "before_relaxation": {"source": "a calculated one from the Alexandria database", "space_group": "Pnma", "cell": {"a": 11.62, "b": 4.196, "c": 11.668}, "sites": [["Y", "4c", 0.057, 0.25, 0.1189], ["Y", "4c", 0.2007, 0.25, 0.7996], ["Y", "4c", 0.3751, 0.25, 0.0621], ["Al", "4c", 0.1342, 0.25, 0.3682], ["Ge", "4c", 0.3135, 0.25, 0.4965], ["Ge", "4c", 0.4795, 0.25, 0.8139]]}}, "notes_on_the_results": {"notes": ["The magnetic order is undecided, since a rougher run with opposed spins, which are slight within the atomic spheres, ended near or below parallel spins and wasn't followed up. DFT often gives a metal weak moments that the real one lacks, so this one's may not be real."]}, "run_times": {"relaxation_and_ground_state": ["The learned potential PET-MAD, first guess at the structure, which DFT may not use (24 atoms): 12 s on 4 vCPUs (AMD EPYC).", "r²SCAN single point (24 atoms, 20 k-points, spin-polarised): 50 s on 4 vCPUs (Intel Xeon).", "r²SCAN single point, 13 runs: from 12 s (24 atoms, 81 k-points, light settings) to 5.0 min (24 atoms, 81 k-points, spin-polarised, light settings) on 16 vCPUs, summing to 16 min.", "r²SCAN relaxation, 3 runs (24 atoms): from 28 s (84 k-points, 5 steps) to 2.4 min (84 k-points, spin-polarised, 6 steps) on 16 vCPUs (Intel Xeon), summing to 3.5 min.", "r²SCAN single point with band energies (24 atoms, 144 k-points, bands at 94 k-points, spin-polarised): 3.7 min on 16 vCPUs (Intel Xeon).", "Together these used 6.1 vCPU-hours."]}}